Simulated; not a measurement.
{"formula": "Cu2MgSn3S8", "space_group": "R-3m", "property": "band gap under pressure", "method": {"name": "r²SCAN, from cells of slightly less and more volume with the shape and atoms relaxed, at 0 K", "program": "dft", "known_error": "In our tests of r²SCAN on nine mostly stiff crystals without moments, the gap's dE/d ln V was on average 1.0 eV from the measured one and its dE/dP 7 meV per GPa, though a soft crystal's error per GPa can be many times that."}, "notes": ["The slopes leave out spin–orbit coupling, which can change them.", "The remaining notes are on the crystal's structure and ground state.", "r²SCAN puts Cu's and Ag's filled d levels too high, so such a compound's gap is typically 0.6 to 1.1 eV too narrow, and can close."], "caution": "The crystal's structure or ground state is in some doubt; see the notes after the results.", "structure": {"cell": {"a": 7.408, "c": 17.951}, "sites": [["Cu", "6c", 0, 0, 0.388], ["Mg", "3a", 0, 0, 0], ["Sn", "9d", 0.5, 0, 0.5], ["S", "6c", 0, 0, 0.2509], ["S", "18h", 0.1606, 0.8394, 0.0849]], "relaxed_in": "r²SCAN", "starting_structure": "a guess, made by putting other elements into another crystal's structure, and relaxing or resizing it with learned potentials"}, "values": {"gap_slope_with_pressure_meV_per_GPa": 64.5, "gap_slope_with_log_volume_eV": -4.48, "least_direct_gap_slope_with_log_volume_eV": -5.08, "hydrostatic_bulk_modulus_GPa": 69.5}, "ground_state": {"method": "r²SCAN", "program": "dft", "energy_above_hull_meV_per_atom": 0, "band_gap_eV": 0.76, "band_gap_with_spin_orbit_eV": 0.76, "magnetic_order": "none"}, "notes_on_the_results": {"notes": ["With 2% less and more volume (steps of 0.02 in ln V), and the shape and atoms relaxed, the pressure changes by +1.56 and −1.22 GPa, which is a bulk modulus of 69.5 GPa. Each 1% of volume changes a by 0.25% and c by 0.49%.", "The r²SCAN gap changes by +91 meV when squeezed and by −88 meV when stretched, so dE/d ln V is −4.48 eV and dE/dP is 64.5 meV per GPa.", "The least direct gap changes by +103 meV when squeezed and by −100 meV when stretched, so its dE/d ln V is −5.08 eV and its dE/dP is 73.2 meV per GPa.", "The remaining notes are on the crystal's structure and ground state.", "The crystal's relaxation moved far from the starting structure."]}, "run_times": {"this_property": ["r²SCAN relaxation in a fixed cell, 5 runs (14 atoms, 5×5×5 k-mesh): from 13 s (5 steps) to 19 s (4 steps) on 16 vCPUs (AMD EPYC), summing to 76 s.", "r²SCAN single point with band energies, 3 runs (14 atoms, 108 k-points, bands at 15 k-points): 14 s each on 4 vCPUs (AMD EPYC), summing to 42 s.", "Together these used 23 vCPU-minutes."]}}